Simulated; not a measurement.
{"fragment": "Co(iPr-amd)2", "formula": "CoC16H34N4", "abbreviations": {"iPr-amd": "N,N'-diisopropylacetamidinate, C8H17N2"}, "face": "CoAl(110)", "about": "Part of a network of reactions for the thermal atomic layer deposition of CoAl on itself. The slab was cut from the crystal at rev-vdW-DF2's lattice (a = 2.839 Å), and is 6.2 Å thick, with its lowest 50% of atoms held and Al and Co outermost. It's the face that NiAl and RhAl have lowest in rev-vdW-DF2, and its surface energy is 5% above that of CoAl's own lowest, (210), at the middle of the film's range of chemical potentials. In rev-vdW-DF2's tests of this slab with Cl, CO and an adatom, a finer k-mesh than the energies' moved an energy of adsorption by up to 0.02 eV (0.8%), a wider cell (where the site was the same) by 0.006 eV (0.3%), and more held layers by 0.04 eV (1.9%), where the percentages are of those energies' mean size. The clean slab has no moment in rev-vdW-DF2, but r²SCAN+rVV10 has a magnetic state that is 41 meV an atom lower, which isn't used.", "method": "Plane-wave PAW DFT. rev-vdW-DF2 made the structures and vibrations, from starts that learned potentials proposed, and r²SCAN+rVV10, optB88-vdW and RPBE are single points on those structures. optB88-vdW is close kin to rev-vdW-DF2, so their agreement shows little, and RPBE has no dispersion, so it binds large fragments too weakly. A star marks what is adsorbed. Each fragment is alone in its cell on a clean face, where a film that grows is crowded and rough. Energies are electronic, with no zero-point energy unless they say so. The slab is Al56Co56, with its lowest 56 atoms held, in a cell of 1.60 nm² by 25 Å, with a dipole correction. Its k-mesh is 2×2 shifted for structures and 2×2 shifted for energies, which are extrapolated from a Gaussian smearing of 0.2 eV. Each energy had a search for lower electronic states. rev-vdW-DF2's also tested for a magnet, and the other methods have spin only where it found one. Free molecules and solids were relaxed in rev-vdW-DF2 too, in cells and meshes of their own, and each method has one cutoff for them and the slab. Atoms count as bonded within 1.22 times the sum of their covalent radii plus 0.1 Å, and hollows of different stacking aren't told apart. Wavenumbers are with the slab held still, so by the reduced mass the stretch of a bond to one of its atoms is too low, by up to about half where that atom is much the lighter.", "search": "The learned potential PET-MAD relaxed 112 starts, which were made by bringing the free molecule down onto the face, and as that could put its centre on the slab, 72 more that were docked. It then tried 96 changes to the lowest. Another learned potential relaxed 144 more starts. DFT relaxed 4 of the proposed structures.", "known_errors": ["Against 9 binding energies of H, O and small molecules on Ru, Rh and Ir, derived from measurements, the mean absolute error was 0.33 eV (29% of the mean size) in rev-vdW-DF2, 0.49 (43%) in r²SCAN+rVV10, 0.33 (29%) in optB88-vdW and 0.29 (25%) in RPBE. In rev-vdW-DF2, all of them were too strong. RPBE's error is mostly that of NH₃ and two alkanes, which it binds too weakly or not at all. In rev-vdW-DF2, 7 differences between them of over 0.2 eV (0.61 on average) were 25% off, and 100% had the right sign. So rev-vdW-DF2 missed our pass mark (0.2 eV and 25%, with differences under 50% off and 85% right in sign). Trends between faces are barely tested. No measured case had a halogen, a precursor or a large ligand, or was on Mo or a compound.", "In all 26 whole reactions that were checked against tabulated enthalpies (of metal halides, carbonyls and RuO₄), all four methods put the way from the gaseous precursor to the film too far uphill, by a mean 1.6 to 1.9 eV a molecule (47% to 57% of the mean size). Their spread doesn't show this error, and how it's shared among the steps is unknown.", "A random 75 early fragments were searched again, about three times as hard and from another seed. In rev-vdW-DF2 that found a state over 0.1 eV lower (3% of a mean formation energy) in 6 of them, by at most 0.8 eV. The larger ones among them had had about 50 to 65 starts on PET-MAD, where later ones have 112."], "adsorption_energy_eV": {"reaction": "Co(iPr-amd)2(g) → Co(iPr-amd)2*", "unpaired_electrons_in_the_gas": 1, "rev-vdW-DF2": -2.75, "optB88-vdW": -2.95, "RPBE": 0.74, "range": "3.69 eV, 172% of their mean size (0.20 eV without RPBE)", "signs": "differ, but only by RPBE's"}, "formation_energy_eV": {"reaction": "Co(solid) + 16 CH4(g) + 4 NH3(g) → Co(iPr-amd)2* + 21 H2(g)", "rev-vdW-DF2": 12.51, "optB88-vdW": 11.93, "RPBE": 19.18, "range": "7.25 eV, 50% of their mean size (0.58 eV without RPBE)", "signs": "agree"}, "desorption": {"about": "Whole, by detailed balance with an ideal gas, assuming that every collision sticks with no barrier, on 15 sites a nm². It may react sooner. The adsorbate's atoms vibrate harmonically on a rigid slab, with imaginary modes and those under 50 cm⁻¹ raised to that, which understates the entropy of what is loosely bound.", "°C": [200, 300, 400], "rev-vdW-DF2_zero_point_change_on_adsorbing_eV": -0.06, "free_energy_of_adsorption_at_10_Pa_eV": {"rev-vdW-DF2": [-1.1, -0.74, -0.39], "optB88-vdW": [-1.3, -0.95, -0.6]}, "log10_rate_constant_per_s": {"rev-vdW-DF2": [-8.0, -2.9, 0.6], "optB88-vdW": [-10.2, -4.7, -0.9], "range": [2.2, 1.8, 1.5]}, "unbound_at_this_structure_or_too_weakly_bound_for_a_rate_in": ["RPBE"]}, "in_rev-vdW-DF2": {"bonded": "Co to 2 Al and 2 Co; N to 1 Al (×2)", "bonds_to_the_slab_Å": {"Co1–Co(s)": [2.4, 2.4], "Co1–Al(s)": [2.66, 2.66], "N7–Al(s)": [2.04], "N45–Al(s)": [2.04]}, "own_bonds_Å": {"C2–C6": 1.5, "Co1–N7": 1.97, "C6–N7": 1.42, "N7–C8": 1.5, "C8–C10": 1.53, "C8–C14": 1.53, "C6–N18": 1.29, "N18–C19": 1.47, "C19–C21": 1.52, "C19–C25": 1.53, "C29–C33": 1.5, "C33–N34": 1.29, "N34–C35": 1.47, "C35–C37": 1.52, "C35–C41": 1.53, "Co1–N45": 1.97, "C33–N45": 1.42, "N45–C46": 1.5, "C46–C48": 1.53, "C46–C52": 1.53}, "bader_charge_e": -0.87, "bader_charges_e": {"Co1": 0.54, "C2": -0.01, "C6": 0.96, "N7": -1.24, "C8": 0.31, "C10": 0.0, "C14": 0.01, "N18": -1.12, "C19": 0.34, "C21": 0.01, "C25": 0.03, "C29": -0.01, "C33": 0.96, "N34": -1.12, "C35": 0.34, "C37": 0.01, "C41": 0.03, "N45": -1.24, "C46": 0.31, "C48": 0.01, "C52": 0.0}, "work_function_eV": {"clean": 5.01, "with_it": 3.67}, "d_band_centre_of_the_bonded_atoms_when_clean_eV": -0.72, "moment_of_the_cell_μB": 2.9, "largest_move_of_a_slab_atom_Å": 0.24, "wavenumbers_cm-1": "47 52 60 65 76 78 90 92 99 103 109 115 127 129 135 148 153 157 164 190 194 199 212 214 214 222 225 230 232 242 253 263 267 269 282 296 300 314 331 370 380 394 398 425 430 444 449 483 485 539 542 620 621 657 662 769 777 787 788 859 860 886 887 894 894 906 908 920 920 930 931 949 952 1003 1003 1011 1013 1081 1084 1100 1102 1108 1108 1119 1120 1130 1132 1148 1148 1205 1207 1276 1277 1284 1284 1320 1321 1326 1328 1334 1335 1336 1336 1347 1349 1356 1358 1358 1358 1373 1375 1400 1402 1404 1405 1414 1415 1425 1425 1430 1431 1436 1438 1439 1441 1446 1448 1452 1452 1593 1593 2763 2764 2848 2850 2864 2865 2909 2910 2920 2921 2940 2940 2946 2946 2961 2961 2974 2974 2978 2978 2999 3000 3010 3010 3011 3011 3017 3017 3018 3018 3021 3021 3022 3023", "poses_and_their_eV_above_it_on_the_structures_mesh": [["Co to 2 Al and 2 Co; N to 1 Al (×2)", 0.0], ["Co to 1 Al; C to 1 Co (×2); N to 1 Co (×4)", 0.16], ["Co to 2 Al and 1 Co; C to 1 Co (×2); N to 1 Co (×3); N to 1 Al", 0.24], ["Co to 2 Al and 2 Co; N to 1 Al (×2)", 0.43]], "structure_Å": "Co1 0.00 0.00 1.86; C2 -3.36 2.04 3.22; H3 -4.33 1.52 3.23; H4 -3.42 2.84 2.46; H5 -3.21 2.50 4.21; C6 -2.24 1.09 2.89; N7 -1.08 1.60 2.25; C8 -0.34 2.65 3.03; H9 0.64 2.70 2.53; C10 -0.95 4.06 2.98; H11 -0.18 4.79 3.28; H12 -1.26 4.32 1.94; H13 -1.82 4.18 3.63; C14 -0.12 2.21 4.48; H15 0.38 1.23 4.52; H16 0.52 2.95 4.99; H17 -1.06 2.15 5.04; N18 -2.23 -0.19 3.09; C19 -3.40 -0.87 3.65; H20 -4.33 -0.44 3.20; C21 -3.38 -2.35 3.30; H22 -3.28 -2.49 2.21; H23 -2.54 -2.86 3.79; H24 -4.31 -2.84 3.61; C25 -3.46 -0.67 5.17; H26 -2.55 -1.06 5.64; H27 -3.55 0.40 5.44; H28 -4.33 -1.20 5.59; C29 3.37 -2.03 3.22; H30 3.22 -2.50 4.21; H31 3.42 -2.83 2.46; H32 4.33 -1.52 3.23; C33 2.24 -1.08 2.89; N34 2.23 0.19 3.09; C35 3.41 0.87 3.65; H36 4.33 0.44 3.20; C37 3.38 2.35 3.29; H38 3.28 2.49 2.20; H39 4.32 2.84 3.60; H40 2.54 2.87 3.78; C41 3.47 0.67 5.16; H42 2.56 1.07 5.64; H43 3.56 -0.39 5.43; H44 4.34 1.20 5.58; N45 1.08 -1.60 2.25; C46 0.34 -2.65 3.03; H47 -0.64 -2.70 2.53; C48 0.12 -2.21 4.48; H49 1.07 -2.15 5.04; H50 -0.38 -1.23 4.52; H51 -0.52 -2.94 5.00; C52 0.95 -4.05 2.98; H53 1.83 -4.17 3.63; H54 1.26 -4.32 1.94; H55 0.19 -4.79 3.28; Al(s) 1.21 -1.72 0.22; Al(s) -1.21 1.71 0.22; Co(s) 1.12 0.79 -0.12; Co(s) -1.12 -0.79 -0.12"}, "doubts": ["Some of these results are doubtful; see the notes after them."], "notes_on_the_results": {"doubts": ["It has a moment, but r²SCAN+rVV10 would make the whole slab a magnet. So that method ran without spin, and its energy includes rev-vdW-DF2's change with spin, of -0.14 eV.", "It had the program's warning on its electronic state: unconfirmed state.", "The solid metal has r²SCAN+rVV10's own change with spin, which is larger than rev-vdW-DF2's. So no energy against it is given in that method where the surface takes rev-vdW-DF2's.", "Each method takes the free molecule at its own lowest spin, with 1 unpaired electron in rev-vdW-DF2, but 3 in r²SCAN+rVV10 and 3 in RPBE. On the surface they all began from rev-vdW-DF2's spin, so one that favours another may bind it too weakly, by up to several tenths of an eV."]}, "run_times": ["a search for a fragment's poses with the learned potential PET-MAD (167 atoms): 3,396 s on 16 vCPUs (AMD EPYC).", "relaxations with a learned potential, and not DFT (167 atoms): 48 s on one shared H100.", "rev-vdW-DF2 relaxation of a slab, 5 runs (112 to 167 atoms): 90 to 2,636 s each on 16 vCPUs (AMD EPYC, Intel Xeon).", "rev-vdW-DF2 single point on a slab, with a search for lower electronic states, 4 runs (112 to 167 atoms): 39 to 1,144 s each on 16 vCPUs (AMD EPYC).", "r²SCAN+rVV10 single point on a slab, with a search for lower electronic states, 2 runs (112 to 167 atoms): 212 to 229 s each on 16 vCPUs (AMD EPYC).", "optB88-vdW single point on a slab, with a search for lower electronic states, 2 runs (112 to 167 atoms): 59 to 1,546 s each on 16 vCPUs (AMD EPYC).", "RPBE single point on a slab, with a search for lower electronic states, 2 runs (112 to 167 atoms): 37 to 5,755 s each on 16 vCPUs (AMD EPYC, Intel Xeon).", "rev-vdW-DF2 force constants of an adsorbate by finite differences in the DFT code, 10 runs (167 atoms): 1,488 to 6,017 s each on 16 vCPUs (AMD EPYC, Intel Xeon)."]}